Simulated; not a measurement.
{"formula": "C13H10O3", "space_group": "P-1", "property": "electric field gradients and quadrupole couplings", "method": {"name": "r²SCAN+rVV10", "program": "dft", "known_error": "In our tests on 74 crystals, 83 quadrupole couplings of various elements lay typically 10% from the measured ones, and within 25% four times in five, though small ones can be far off."}, "notes": ["The gradients are for atoms at rest. Vzz is the tensor's principal value of largest size. A coupling is the size of eQVzz/h, for the isotope's tabulated quadrupole moment Q (Stone, IAEA, INDC(NDS)-0833, 2021). A site's number counts its element's sites in the structure's order.", "Our tests had no ²H. Where water or a CH₃, NH₃ or NH₄ group turns, a measured coupling is an average, and can be far smaller.", "The remaining notes are on the crystal's structure and ground state.", "In a crystal of molecules, the gap in r²SCAN+rVV10 was typically 35 to 45% narrower than by G₀W₀ in our tests."], "caution": "Some of these results are doubtful; see the notes after them.", "values": {"sites": {"C1": {"Vzz_1e21_V_per_m2": -0.57, "asymmetry": 0.44}, "C2": {"Vzz_1e21_V_per_m2": 2.0, "asymmetry": 0.57}, "C3": {"Vzz_1e21_V_per_m2": 2.49, "asymmetry": 0.06}, "C4": {"Vzz_1e21_V_per_m2": -3.61, "asymmetry": 0.12}, "C5": {"Vzz_1e21_V_per_m2": -3.64, "asymmetry": 0.79}, "C6": {"Vzz_1e21_V_per_m2": 2.24, "asymmetry": 0.26}, "C7": {"Vzz_1e21_V_per_m2": -3.95, "asymmetry": 0.08}, "C8": {"Vzz_1e21_V_per_m2": 2.22, "asymmetry": 0.19}, "C9": {"Vzz_1e21_V_per_m2": 2.67, "asymmetry": 0.25}, "C10": {"Vzz_1e21_V_per_m2": -4.01, "asymmetry": 0.09}, "C11": {"Vzz_1e21_V_per_m2": 1.02, "asymmetry": 0.55}, "C12": {"Vzz_1e21_V_per_m2": 1.18, "asymmetry": 0.7}, "C13": {"Vzz_1e21_V_per_m2": 0.67, "asymmetry": 0.86}, "H1": {"Vzz_1e21_V_per_m2": 2.83, "asymmetry": 0.08, "isotope": "2H", "quadrupole_coupling_size_MHz": 0.196, "highest_NQR_line_MHz": 0.151}, "H2": {"Vzz_1e21_V_per_m2": 2.98, "asymmetry": 0.07, "isotope": "2H", "quadrupole_coupling_size_MHz": 0.206, "highest_NQR_line_MHz": 0.158}, "H3": {"Vzz_1e21_V_per_m2": 2.67, "asymmetry": 0.03, "isotope": "2H", "quadrupole_coupling_size_MHz": 0.184, "highest_NQR_line_MHz": 0.139}, "H4": {"Vzz_1e21_V_per_m2": 2.82, "asymmetry": 0.03, "isotope": "2H", "quadrupole_coupling_size_MHz": 0.195, "highest_NQR_line_MHz": 0.148}, "H5": {"Vzz_1e21_V_per_m2": 2.9, "asymmetry": 0.06, "isotope": "2H", "quadrupole_coupling_size_MHz": 0.2, "highest_NQR_line_MHz": 0.153}, "H6": {"Vzz_1e21_V_per_m2": 2.83, "asymmetry": 0.03, "isotope": "2H", "quadrupole_coupling_size_MHz": 0.196, "highest_NQR_line_MHz": 0.148}, "H7": {"Vzz_1e21_V_per_m2": 2.81, "asymmetry": 0.04, "isotope": "2H", "quadrupole_coupling_size_MHz": 0.194, "highest_NQR_line_MHz": 0.148}, "H8": {"Vzz_1e21_V_per_m2": 2.81, "asymmetry": 0.09, "isotope": "2H", "quadrupole_coupling_size_MHz": 0.194, "highest_NQR_line_MHz": 0.15}, "H9": {"Vzz_1e21_V_per_m2": 2.74, "asymmetry": 0.04, "isotope": "2H", "quadrupole_coupling_size_MHz": 0.189, "highest_NQR_line_MHz": 0.144}, "H10": {"Vzz_1e21_V_per_m2": 2.82, "asymmetry": 0.04, "isotope": "2H", "quadrupole_coupling_size_MHz": 0.195, "highest_NQR_line_MHz": 0.148}, "O1": {"Vzz_1e21_V_per_m2": 14.8, "asymmetry": 0.01, "Vzz_axis": "at 26° to its shortest bond (to C)", "isotope": "17O", "quadrupole_coupling_size_MHz": 9.18, "highest_NQR_line_MHz": 2.75}, "O2": {"Vzz_1e21_V_per_m2": -13.0, "asymmetry": 0.29, "Vzz_axis": "at 88° to its shortest bond (to C)", "isotope": "17O", "quadrupole_coupling_size_MHz": 8.06, "highest_NQR_line_MHz": 2.38}, "O3": {"Vzz_1e21_V_per_m2": 14.5, "asymmetry": 0.38, "Vzz_axis": "at 37° to its shortest bond (to C)", "isotope": "17O", "quadrupole_coupling_size_MHz": 8.99, "highest_NQR_line_MHz": 2.63}}}, "structure": {"cell": {"a": 7.218, "b": 7.439, "c": 9.331, "alpha": 75.53, "beta": 78.72, "gamma": 80.23}, "sites": [["C", "2i", 0.018, 0.1898, 0.056], ["C", "2i", 0.0472, 0.6837, 0.0733], ["C", "2i", 0.0563, 0.4238, 0.3436], ["C", "2i", 0.0761, 0.9173, 0.8101], ["C", "2i", 0.1194, 0.3749, 0.8341], ["C", "2i", 0.1201, 0.5032, 0.6992], ["C", "2i", 0.214, 0.1832, 0.0322], ["C", "2i", 0.2227, 0.6098, 0.1192], ["C", "2i", 0.227, 0.4788, 0.2552], ["C", "2i", 0.2365, 0.9854, 0.2671], ["C", "2i", 0.3275, 0.8745, 0.3957], ["C", "2i", 0.3299, 0.08, 0.1364], ["C", "2i", 0.4125, 0.3955, 0.3084], ["H", "2i", 0.0625, 0.3203, 0.4483], ["H", "2i", 0.2512, 0.5472, 0.6321], ["H", "2i", 0.2729, 0.9306, 0.496], ["H", "2i", 0.2928, 0.7314, 0.4216], ["H", "2i", 0.3542, 0.6517, 0.0499], ["H", "2i", 0.4094, 0.2499, 0.3686], ["H", "2i", 0.4436, 0.4716, 0.3856], ["H", "2i", 0.4824, 0.0794, 0.121], ["H", "2i", 0.4814, 0.8739, 0.3687], ["H", "2i", 0.4688, 0.5995, 0.7841], ["O", "2i", 0.0452, 0.985, 0.2925], ["O", "2i", 0.2442, 0.9353, 0.7731], ["O", "2i", 0.2789, 0.2923, 0.8986]], "relaxed_in": "r²SCAN+rVV10", "starting_structure": "a measured one from the Crystallography Open Database"}, "ground_state": {"method": "r²SCAN+rVV10", "program": "dft", "energy_above_hull_meV_per_atom": 202, "magnetic_order": "none"}, "notes_on_the_results": {"notes": ["By Löwdin's projections, O1's p orbital along the axis of Vzz holds 1.27 electrons, and the two across it 1.69 each on average; O2's p orbital along the axis of Vzz holds 1.79 electrons, and the two across it 1.49 each on average; O3's p orbital along the axis of Vzz holds 1.27 electrons, and the two across it 1.68 each on average. These counts move charge from anions to cations, so they compare only between sites with like neighbours, and to about 0.03 electron. In our tests such counts followed large changes of a gradient, but not always those of about 10%.", "Where the asymmetry is near 1, Vzz's sign and axis say little."]}, "run_times": {"this_property": ["r²SCAN+rVV10 single point with electric field gradients (52 atoms, 90 k-points): 21 s on 16 vCPUs (AMD EPYC).", "r²SCAN+rVV10 single point (52 atoms, 90 k-points): 33 s on 16 vCPUs (AMD EPYC).", "Together these used 14 vCPU-minutes."]}}